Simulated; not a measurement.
{"formula": "Nb2Pt3", "space_group": "Immm", "property": "Bader charges", "method": {"name": "r²SCAN, with Bader's analysis of the density", "program": "our DFT code", "known_error": "In our tests on over 100 crystals, our DFT code's and VASP's mean charges of an element differed by 0.01 e in the median, and by about 0.3 e at most, in perchlorates, where our DFT code's match a calculation with all the electrons."}, "notes": ["Sites are numbered by element in the order of the structure's list, and are given only where an element's atoms differ by 0.05 e or more.", "A Bader charge is not an oxidation state: in a salt it's usually smaller, and in an alloy it also counts how the atoms share the space.", "Our own script averages the atoms' charges, and gives any maximum of the density on a bond between two like atoms of a non-metal or metalloid to those atoms.", "Electrons between the atoms, as in an electride, count as an atom's unless the density has a maximum there.", "The values leave out spin–orbit coupling."], "structure": {"cell": {"a": 2.797, "b": 4.018, "c": 14.283}, "sites": [["Nb", "4i", 0, 0, 0.3934], ["Pt", "2a", 0, 0, 0], ["Pt", "4i", 0, 0, 0.1977]], "relaxed_in": "r²SCAN", "starting_structure": "a calculated one from the Alexandria database"}, "values": {"mean_charges_e": {"Nb": 1.34, "Pt": -0.89}, "charges_of_unlike_sites_e": {"Pt1": -1.17, "Pt2": -0.76}, "mean_basin_volumes_Å3": {"Nb": 12.8, "Pt": 18.2}}, "ground_state": {"method": "r²SCAN", "program": "our DFT code", "energy_above_hull_meV_per_atom": 21, "magnetic_order": "none"}, "run_times": {"this_property": ["Our DFT code, r²SCAN single point with Bader charges (5 atoms, 1,080 k-points): 16 s on 4 vCPUs (AMD EPYC)."]}}